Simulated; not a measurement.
{"formula": "Sc6AuZn3", "space_group": "P2_1/m", "property": "relaxed structure and formation energy", "method": {"name": "r²SCAN", "program": "our DFT code", "known_error": "On alloys and other crystals with few anions or none in our tests, it missed measured formation enthalpies by 0.05 eV per atom and volumes by 1.5% on average. Its competing phases and elements may have used any of our builds. Put on one zero, their energies agreed within 0.13 meV per atom in nine of ten, but about one magnetic run in fifty ended in another state."}, "notes": ["A learned potential took the relaxation's first steps, and DFT finished it. No distortion of lower symmetry was looked for, except any that an order of spins or orbitals brings, so the crystal may be unstable against one.", "The values with spin–orbit coupling rest on a further run, with no atom moved. All the others leave it out. In our tests on six compounds, our DFT code and VASP differed by 0.01 eV per atom on average in the coupling's effect on the formation energy.", "The hull is built from a list of measured and predicted phases of these elements, in the same method. Most of those were relaxed by a learned potential and then loosely by DFT, which in a few left the potential's cell as it was.", "In our tests the cohesive energies of 22 transition metals missed by 0.4 eV per atom on average, and a compound carries its elements' errors in proportion.", "The states at the Fermi level are averaged over about 0.1 eV.", "A label such as Sc1 counts that element's sites, in the structure's order.", "The formation energy is relative to hcp Sc (ferromagnetic in r²SCAN, unlike the real metal; the moments lower that metal by about 40 meV per Sc atom), fcc Au and hcp Zn.", "Our list of phases has no other structure of this formula, so none was compared."], "values": {"formation_energy_eV_per_atom": -0.396, "energy_above_hull_meV_per_atom": 71, "cohesive_energy_eV_per_atom": 3.6, "band_gap_eV": 0.0, "states_at_fermi_level_per_eV_per_atom": 0.62, "unenhanced_sommerfeld_coefficient_mJ_per_K2_per_mol_of_atoms": 1.47, "density_g_per_cm3": 5.48, "volume_Å3_per_atom": 20.07, "magnetic_order": "none", "formation_energy_with_spin_orbit_eV_per_atom": -0.408, "band_gap_with_spin_orbit_eV": 0.0, "states_at_fermi_level_with_spin_orbit_per_eV_per_atom": 0.64, "dimensions_of_bonding": 3, "is_polar": false, "nearest_neighbours_Å": {"Sc–Au": 2.68, "Sc–Zn": 2.69, "Sc–Sc": 2.98}, "neighbours": {"Sc1": "7 Zn at 2.80 to 3.37 Å and 7 Sc at 3.16 to 3.63 Å", "Sc2": "4 Zn (1 at 2.78, 2 at 2.94 and 1 at 2.99 Å), 2 Au at 2.88 Å and 7 Sc at 3.24 to 3.32 Å", "Sc3": "4 Zn (1 at 2.69, 2 at 2.77 and 1 at 3.55 Å), 1 Au at 2.69 Å and 6 Sc at 2.98 to 3.34 Å", "Sc4": "8 Sc at 2.98 to 3.36 Å, 4 Zn (2 at 3.02, 1 at 3.07 and 1 at 3.61 Å) and 2 Au at 3.32 Å", "Sc5": "3 Au (2 at 2.88 and 1 at 2.92 Å), 3 Zn (1 at 2.96 and 2 at 3.06 Å) and 7 Sc at 3.24 to 3.49 Å", "Sc6": "1 Au at 2.68 Å, 5 Zn at 2.76 to 3.08 Å and 7 Sc at 3.16 to 3.63 Å", "Au": "9 Sc (7 at 2.68 to 2.92 and 2 at 3.32 Å)", "Zn1": "8 Sc at 2.69 to 3.37 Å and 2 Zn at 3.03 Å", "Zn2": "10 Sc at 2.77 to 3.55 Å and 1 Zn at 3.43 Å", "Zn3": "9 Sc (8 at 2.77 to 3.08 and 1 at 3.61 Å), 2 Zn at 3.03 Å and 1 Au at 3.51 Å"}, "lowest_mixture_of_other_formulas": [{"formula": "ScZn", "space_group": "Pm-3m", "share_of_atoms": 0.4, "formation_energy_eV_per_atom": -0.407, "structure_is_from": "the Materials Project"}, {"formula": "Sc2Au", "space_group": "Pnma", "share_of_atoms": 0.3, "formation_energy_eV_per_atom": -0.715, "structure_is_from": "the Materials Project"}, {"formula": "Sc2Zn", "space_group": "Pnma", "share_of_atoms": 0.3, "formation_energy_eV_per_atom": -0.295, "structure_is_from": "OQMD"}], "energy_above_that_mixture_meV_per_atom": 71}, "structure": {"cell": {"a": 8.606, "b": 4.643, "c": 10.611, "beta": 108.76}, "sites": [["Sc", "2e", 0.0176, 0.25, 0.3983], ["Sc", "2e", 0.2384, 0.25, 0.01], ["Sc", "2e", 0.368, 0.25, 0.6175], ["Sc", "2e", 0.3773, 0.25, 0.3388], ["Sc", "2e", 0.6316, 0.25, 0.1558], ["Sc", "2e", 0.8574, 0.25, 0.8141], ["Au", "2e", 0.5743, 0.25, 0.8692], ["Zn", "2e", 0.1322, 0.25, 0.7334], ["Zn", "2e", 0.7321, 0.25, 0.5289], ["Zn", "2e", 0.9585, 0.25, 0.1199]], "relaxed_in": "r²SCAN", "before_relaxation": {"source": "a calculated one from the Alexandria database", "space_group": "P2_1/m", "cell": {"a": 8.629, "b": 4.685, "c": 10.615, "beta": 108.63}, "sites": [["Sc", "2e", 0.0212, 0.25, 0.3989], ["Sc", "2e", 0.239, 0.25, 0.0094], ["Sc", "2e", 0.3725, 0.25, 0.6173], ["Sc", "2e", 0.3761, 0.25, 0.338], ["Sc", "2e", 0.6355, 0.25, 0.161], ["Sc", "2e", 0.8576, 0.25, 0.8142], ["Au", "2e", 0.5735, 0.25, 0.8725], ["Zn", "2e", 0.1317, 0.25, 0.7301], ["Zn", "2e", 0.7318, 0.25, 0.5279], ["Zn", "2e", 0.9589, 0.25, 0.1174]]}}, "notes_on_the_results": {"notes": ["No lower state came from starting with parallel or opposed spins."]}, "run_times": {"relaxation_and_ground_state": ["The learned potential PET-MAD, first guess at the structure, which DFT may not use (20 atoms): 14 s on 4 vCPUs (AMD EPYC).", "Our DFT code, r²SCAN single point (20 atoms, 30 k-points, spin-polarised): 83 s on 4 vCPUs (Intel Xeon).", "Our DFT code, r²SCAN single point, 11 runs: from 9 s (20 atoms, 100 k-points, light settings) to 2.7 min (40 atoms, 48 k-points, spin-polarised, light settings) on 16 vCPUs, summing to 8.6 min.", "Our DFT code, r²SCAN relaxation (20 atoms, 96 k-points, 6 steps): 39 s on 16 vCPUs (Intel Xeon).", "Our DFT code, r²SCAN single point with band energies (20 atoms, 120 k-points, bands at 191 k-points): 38 s on 16 vCPUs (Intel Xeon).", "Our DFT code, r²SCAN single point with density of states (20 atoms, 50 k-points, 400-point k-mesh for the density of states): 25 s on 16 vCPUs (Intel Xeon).", "Our DFT code, r²SCAN+SOC single point with density of states (20 atoms, 50 k-points, 400-point k-mesh for the density of states): 1.8 min on 16 vCPUs (Intel Xeon).", "Together these used 3.3 vCPU-hours."]}}